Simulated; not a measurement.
{"formula": "V2Pd8Sn", "space_group": "C2/m", "property": "Mössbauer parameters", "of": {"nucleus": "119Sn"}, "method": {"name": "r²SCAN", "program": "dft", "known_error": "In our tests its isomer shifts missed 27 measured ones by 0.12 mm/s on average, and its splittings were typically a quarter off, and too large for tin(II)."}, "notes": ["The parameters are for atoms at rest. Velocities are for the γ ray of 23.87 keV. The splitting has the sign of eQVzz, for the excited level's tabulated quadrupole moment Q of −132 mb (Stone, IAEA, INDC(NDS)-0833, 2021).", "The hyperfine field rests on the calculated magnetic order, leaves out its orbital and dipolar parts, and isn't given as a value. At Sb in Pd₂MnSb it was 15% too large (Phys. Rev. C 13, OSTI 7362589).", "The isomer shift is against CaSnO₃ or SnO₂, from the density at the nucleus by a straight line that is fitted to the measured shifts of 27 sites. How well it ranks similar crystals hasn't been tested.", "Spin–orbit coupling is left out, which can move the gradients at and beside Sn. In our tests it moved some heavy elements' by next to nothing, and Bi's in Bi₂Se₃ by over half.", "The gradients are those of the magnetic state, whose order, uneven filling of the orbitals or slight distortion can give a site a gradient or an asymmetry that the structure's symmetry forbids.", "The remaining notes are on the crystal's structure and ground state.", "A non-collinear magnetic order, of which none was calculated, may be lower.", "r²SCAN can give a metal moments that are too large, or that the real one lacks, and can choose the wrong order."], "values": {"sites": {"Sn": {"isomer_shift_mm_per_s": 1.55, "quadrupole_splitting_mm_per_s": 0.62, "Vzz_1e21_V_per_m2": -7.44, "asymmetry": 0.27, "Vzz_axis": "at 24° to its shortest bond (to Pd)", "contact_hyperfine_field_T": null}}}, "structure": {"cell": {"a": 14.097, "b": 3.968, "c": 6.161, "beta": 104.42}, "sites": [["V", "4i", 0.2751, 0, 0.3551], ["Pd", "4i", 0.0979, 0, 0.4632], ["Pd", "4i", 0.182, 0, 0.9176], ["Pd", "4i", 0.3525, 0, 0.7948], ["Pd", "4i", 0.4541, 0, 0.2696], ["Sn", "2a", 0, 0, 0]], "relaxed_in": "r²SCAN", "starting_structure": "a calculated one from the Alexandria database"}, "ground_state": {"method": "r²SCAN", "program": "dft", "energy_above_hull_meV_per_atom": 41, "magnetic_order": "antiferromagnetic"}, "notes_on_the_results": {"notes": ["At Sn the calculation gives a contact hyperfine field of zero.", "By Löwdin's projections, Sn's valence shell holds 1.37 s and 2.70 p electrons, of which the p orbital along the axis of Vzz holds 0.94 electrons, and the two across it 0.88 each on average. These counts move charge from anions to cations, so they compare only between sites with like neighbours, and to about 0.03 electron. In our tests an imbalance of under 0.2 electron followed the gradient poorly. In a few test crystals an s electron was worth about +3.6 mm/s of shift, and a p electron −0.4."]}, "run_times": {"this_property": ["r²SCAN single point with electric field gradients (22 atoms, 648 k-points, spin-polarised): 3.2 min on 32 vCPUs (AMD EPYC).", "r²SCAN single point with electric field gradients (22 atoms, 288 k-points, spin-polarised): 3.3 min on 16 vCPUs (Intel Xeon).", "r²SCAN single point (22 atoms, 320 k-points, spin-polarised): 3.7 min on 16 vCPUs (AMD EPYC).", "Together these used 3.6 vCPU-hours."]}}